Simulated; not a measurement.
{"formula": "C13H12N2O4S2", "space_group": "P-1", "property": "refractive index and optical absorption", "method": {"name": "r²SCAN+rVV10 by independent particles, moved to HSE06's gap, without excitons, local fields, phonons or spin–orbit coupling", "program": "dft", "known_error": "In our tests on three crystals of molecules or rare-gas atoms the refractive index was 6 to 9% too high, partly because their relaxed cells are denser than the measured ones."}, "notes": ["Local fields, which are strong in a molecule or a molecular ion, would lower the index most along its bonds, and can halve the birefringence, though they hardly changed a carbonate's.", "The onsets rest on HSE06's gap, which is too narrow in such crystals, and leave out excitons, which lower a real edge and so take back much of that error, or reverse it. In our two tests, that gap lay 0.3 and 0.4 eV above the measured edge of absorption.", "Coordinates of k are in the reciprocal axes of the conventional cell."], "caution": "Some of these results are doubtful; see the notes after them.", "values": {"refractive_index_at_long_wavelengths": 1.81, "electronic_permittivity": 3.26, "refractive_index_at_589_nm": 1.87, "refractive_index_at_589_nm_by_polarisation": {"at 33° from c": 1.64, "at 58° from a": 1.91, "at 19° from b": 2.03}, "birefringence_at_long_wavelengths": 0.33, "birefringence_at_589_nm": 0.387, "abbe_number": 17, "onset_of_direct_absorption_at_1_per_μm_eV": 3.19, "onset_above_band_gap_eV": 0.31, "onset_of_direct_absorption_at_10_per_μm_eV": 4.28, "direct_absorption_at_589_nm_per_μm": 0, "efficiency_of_an_ideal_solar_cell_0.5_μm_thick_by_direct_absorption_percent": 2.2}, "structure": {"cell": {"a": 7.822, "b": 9.981, "c": 10.546, "alpha": 75.89, "beta": 65.3, "gamma": 70.72}, "sites": [["C", "2i", -0.012, 0.0599, 0.226], ["C", "2i", 0.0313, 0.3195, 0.4483], ["C", "2i", 0.008, 0.8307, 0.1831], ["C", "2i", 0.0907, 0.0564, 0.7362], ["C", "2i", 0.1617, 0.0634, 0.1104], ["C", "2i", 0.1617, 0.6215, 0.0566], ["C", "2i", 0.182, 0.8336, 0.0648], ["C", "2i", 0.2594, 0.9513, 0.0295], ["C", "2i", 0.3672, 0.574, 0.7356], ["C", "2i", 0.3915, 0.9488, 0.3668], ["C", "2i", 0.4314, 0.4729, 0.8492], ["C", "2i", 0.4881, 0.3555, 0.3778], ["C", "2i", 0.4595, 0.7254, 0.4977], ["H", "2i", 0.0395, 0.5672, 0.5678], ["H", "2i", 0.087, 0.8497, 0.7143], ["H", "2i", 0.068, 0.2701, 0.3557], ["H", "2i", 0.0615, 0.7329, 0.4576], ["H", "2i", 0.2246, 0.0591, 0.6464], ["H", "2i", 0.2191, 0.156, 0.0837], ["H", "2i", 0.2437, 0.9495, 0.3842], ["H", "2i", 0.4018, 0.0556, 0.3637], ["H", "2i", 0.3939, 0.9524, 0.9396], ["H", "2i", 0.4921, 0.9033, 0.27], ["H", "2i", 0.5027, 0.3672, 0.8134], ["H", "2i", 0.4645, 0.4919, 0.1321], ["O", "2i", 0.2055, 0.3009, 0.4735], ["O", "2i", 0.2054, 0.5998, 0.7331], ["O", "2i", 0.4447, 0.8648, 0.4838], ["O", "2i", 0.432, 0.6694, 0.4212], ["N", "2i", 0.2642, 0.7144, 0.9953], ["N", "2i", 0.3266, 0.3708, 0.3644], ["S", "2i", 0.0509, 0.3282, 0.7968], ["S", "2i", 0.2285, 0.4515, 1.0095]], "relaxed_in": "r²SCAN+rVV10", "starting_structure": "a measured one from the Crystallography Open Database"}, "ground_state": {"method": "r²SCAN+rVV10", "program": "dft", "energy_above_hull_meV_per_atom": 317, "magnetic_order": "none"}, "notes_on_the_results": {"notes": ["Every transition is moved up by 0.88 eV, which makes the least direct gap 2.94 eV, as in HSE06. The band gap in HSE06 is 2.88 eV, and without phonons nothing is absorbed between the two.", "The transition across r²SCAN+rVV10's least direct gap, at the zone-boundary point k = (0.5, 0, 0.5), is forbidden or nearly so: its Kane energy 2|p|²/m is under 0.01 eV. The first transition at that point whose mean Kane energy is 1 eV or more lies 1.35 eV higher.", "Some polarisation reaches 1 per μm at 3.00 eV, but from 3.37 to 3.62 eV none does, and only at 3.76 eV do they all. The first polarisation lies at 10° from c and the last at 17° from b, 66° apart. In between, the strongest absorption falls back to 0.00 per μm, at 3.52 eV.", "Up to 10 eV, the mean ε₂, smoothed by 0.1 eV, has 5 peaks, of which the lowest in energy and the most prominent are 0.30 at 3.8 eV, 5.2 at 4.7 eV, 2.2 at 5.7 eV and 2.3 at 7.4 eV.", "Sunlight (AM1.5G) offers 2.6 mA/cm² above the band gap of 2.88 eV, of which a film 500 nm thick on a mirror, with no reflection at its front, absorbs 0.9 by direct transitions. With only the radiative loss of a perfect absorber with that gap, a film's efficiency would be 2.2%.", "A weaker band lies below the main absorption, and the onset at 1 per μm may be either's.", "The remaining notes are on the crystal's structure and ground state.", "Its volume ends 8% smaller than in the measured structure from which it began. The calculation leaves out thermal and zero-point expansion.", "In our tests on crystals of molecules, so narrow a gap in r²SCAN+rVV10 was typically 25 to 40% narrower than HSE06's, which may itself be too narrow."]}, "run_times": {"this_property": ["HSE06 single point with band energies (66 atoms, 18 k-points, bands at 6 k-points): 73 s on 32 vCPUs (Intel Xeon).", "r²SCAN+rVV10 single point with independent-particle optics (66 atoms, 36 k-points, 275 bands, k·p interpolation between the k-points): 73 s on 16 vCPUs (Intel Xeon).", "r²SCAN+rVV10 single point with independent-particle optics (66 atoms, 36 k-points, 1 k-point for the optics, 87 empty bands): 67 s on 16 vCPUs (Intel Xeon).", "Together these used 76 vCPU-minutes."]}}